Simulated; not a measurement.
{"formula": "RhSn", "space_group": "P6/mmm", "property": "Mössbauer parameters", "of": {"nucleus": "119Sn"}, "method": {"name": "r²SCAN", "program": "dft", "known_error": "In our tests its isomer shifts missed 27 measured ones by 0.12 mm/s on average, and its splittings were typically a quarter off, and too large for tin(II)."}, "notes": ["The parameters are for atoms at rest. Velocities are for the γ ray of 23.87 keV. The splitting has the sign of eQVzz, for the excited level's tabulated quadrupole moment Q of −132 mb (Stone, IAEA, INDC(NDS)-0833, 2021). A site's number counts its element's sites in the structure's order.", "The isomer shift is against CaSnO₃ or SnO₂, from the density at the nucleus by a straight line that is fitted to the measured shifts of 27 sites. How well it ranks similar crystals hasn't been tested.", "Spin–orbit coupling is left out, which can move the gradients at and beside Sn. In our tests it moved some heavy elements' by next to nothing, and Bi's in Bi₂Se₃ by over half."], "caution": "The crystal's structure or ground state is in some doubt; see the notes after the results.", "values": {"sites": {"Sn1": {"isomer_shift_mm_per_s": 2.02, "quadrupole_splitting_mm_per_s": -3.54, "Vzz_1e21_V_per_m2": 42.7, "asymmetry": 0, "Vzz_axis": "along c"}, "Sn2": {"isomer_shift_mm_per_s": 1.72, "quadrupole_splitting_mm_per_s": 1.95, "Vzz_1e21_V_per_m2": -23.6, "asymmetry": 0, "Vzz_axis": "along c"}}, "mean_isomer_shift_mm_per_s": 1.82}, "structure": {"cell": {"a": 5.583, "c": 4.311}, "sites": [["Rh", "3f", 0.5, 0, 0], ["Sn", "1a", 0, 0, 0], ["Sn", "2d", "1/3", "2/3", 0.5]], "relaxed_in": "r²SCAN", "starting_structure": "a calculated one from the Alexandria database"}, "ground_state": {"method": "r²SCAN", "program": "dft", "energy_above_hull_meV_per_atom": 18, "magnetic_order": "none"}, "notes_on_the_results": {"notes": ["By Löwdin's projections, Sn1's valence shell holds 1.52 s and 2.36 p electrons, of which the p orbital along the axis of Vzz holds 0.50 electrons, and the two across it 0.93 each on average; Sn2's valence shell holds 1.38 s and 2.58 p electrons, of which the p orbital along the axis of Vzz holds 1.00 electrons, and the two across it 0.79 each on average. These counts move charge from anions to cations, so they compare only between sites with like neighbours, and to about 0.03 electron. In our tests such counts followed large changes of a gradient, but not always those of about 10%. In a few test crystals an s electron was worth about +3.6 mm/s of shift, and a p electron −0.4.", "The remaining notes are on the crystal's structure and ground state.", "The crystal lies 18 meV per atom above another structure of this formula, one built by analogy with a form of RhGe, in space group Pnma."]}, "run_times": {"this_property": ["r²SCAN single point with electric field gradients (6 atoms, 4,275 k-points): 10 s on 16 vCPUs (Intel Xeon).", "r²SCAN single point with electric field gradients (6 atoms, 2,160 k-points): 23 s on 4 vCPUs (Intel Xeon).", "r²SCAN single point (6 atoms, 972 k-points): 21 s on 4 vCPUs (Intel Xeon).", "Together these used 5.6 vCPU-minutes."]}}